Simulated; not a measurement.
{"formula": "TmNiC2", "space_group": "Amm2", "property": "surface energy and work function", "of": {"face": "(0 1 1)", "terminations": ["half a plane of Tm, with C at 0.52 Å beneath it as cut", "half a plane of Tm, with Ni at 1.39 Å beneath it as cut"]}, "method": {"name": "r²SCAN on a slab", "program": "our DFT code", "known_error": "In our r²SCAN tests, work functions were 0.2 eV too low on average and up to 0.7 (37 faces of 16 crystals), and five elements' mean surface energies within 21% of measurement; compounds' are untested."}, "notes": ["The slab has no spin, so any moment that Ni would take up at the face is left out.", "The surface stress is rough: in our test on one face of a metal, it went from 0.8 to 1.9 N/m with the mesh and the thickness.", "The cut leaves half of one plane on each side, and a face that ends in a whole plane can have very different values.", "The cut breaks 30.8 Tm–C (2.58 to 2.62 Å), 23.1 Tm–Ni (2.90 to 2.91 Å) and 7.7 Ni–C (1.91 Å) bonds per nm², for the two new faces together.", "The slab's two sides differ, so its energy and stress are their means, and any pair of numbers is in the order of the terminations.", "The slab is bare and stoichiometric. A learned potential (PET-OMat) chose its cut and starting positions, from which r²SCAN relaxed it, with its middle held. A reconstruction may have been missed, and no other thickness was tried.", "The remaining notes are on the crystal's structure and ground state.", "Tm is calculated as trivalent, with its 4f electrons held in the core, so their moment and levels are left out. Its PAW file is pslibrary's, regenerated with an added f projector that was set by agreement with VASP."], "structure": {"cell": {"a": 3.496, "b": 4.463, "c": 5.932}, "sites": [["Tm", "2a", 0, 0, 0], ["Ni", "2b", 0.5, 0, 0.3909], ["C", "4e", 0.5, 0.1535, 0.7005]], "relaxed_in": "r²SCAN", "starting_structure": "a calculated one from the Materials Project", "slab": {"atoms": 32, "thickness_A": 14.3, "surface_cell": {"a": 3.71, "b": 6.99, "gamma": 90.0}}}, "values": {"mean_surface_energy_J_per_m2": 2.29, "work_function_eV": [2.25, 2.53], "mean_tensile_surface_stress_averaged_over_directions_N_per_m": 0.1, "outer_atoms_move_out_from_slab_middle_A": [{"Tm": -0.16}, {"Tm": -0.11}]}, "ground_state": {"method": "r²SCAN", "program": "our DFT code", "energy_above_hull_meV_per_atom": 0, "magnetic_order_without_4f_moments": "none"}, "notes_on_the_results": {"notes": ["Another cut of this face gives 2.23 J/m², as the mean of its two sides."]}, "run_times": {"this_property": ["The learned potential PET-OMat, first guess at the structure, which DFT may not use (4 atoms): 12 s on 4 vCPUs (AMD EPYC).", "The learned potential PET-OMat, screening and relaxations of candidate slabs, 3 runs (at most 112 atoms): from 45 s (1 face) to 2.7 min (12 faces) on 16 vCPUs (AMD EPYC), summing to 4.2 min.", "Our DFT code, r²SCAN relaxation in a fixed cell, 5 runs (cell with vacuum): from 22 s (16 atoms, 100 k-points, 5 steps) to 64 s (32 atoms, 60 k-points, 6 steps) on 16 vCPUs (AMD EPYC), summing to 3.8 min.", "Our DFT code, r²SCAN single point, 7 runs: from 24 s (8 atoms, 2,280 k-points) to 1.9 min (32 atoms, 120 k-points, cell with vacuum) on 16 vCPUs (AMD EPYC), summing to 6.0 min.", "Our DFT code, r²SCAN single point, 3 runs (4 atoms): from 21 s (4,275 k-points) to 79 s (4,290 k-points) on 4 vCPUs (AMD EPYC), summing to 2.4 min.", "Together these used 3.9 vCPU-hours.", "These runs were for 5 cuts of its faces together."]}}